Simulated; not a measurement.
{"formula": "GdAg", "space_group": "Pm-3m", "property": "optical response and colour of a metal", "method": {"name": "r²SCAN", "program": "dft", "known_error": "In our tests on 21 metals, its reflectance near 633 nm missed the measured one by 4 percentage points in the median, but by 19 to 28 in copper, TiN and AuAl₂, and in an earlier test by 38 in VN."}, "notes": ["The spectrum is that of independent particles, without local fields or spin–orbit coupling. The free electrons' damping isn't calculated, but taken as 0.1 eV. The transitions between bands are smeared by 0.1 eV, and their lifetimes, which would smooth peaks and dips, are left out.", "A reflectance is a flat surface's at normal incidence, and the colour is that of its mirror reflection in daylight. They and ε are means over polarisations. The film is free-standing and has that mean ε, and the sunlight is AM1.5G. The sphere is far smaller than the wavelength, and a value for a range is a mean over photon energy.", "The lowest plasmon is taken as the first energy at which ε₁ rises through zero with an ε₂ under 2, or under 5 if that zero is sharp. The strongest peak of energy loss can lie far higher. Over 8 eV ε₁ often grazes zero, so the plasmon can be many eV wide, and another zero could have counted. Its energy hasn't been tested against measurement.", "The remaining notes are on the crystal's structure and ground state.", "r²SCAN can choose the wrong magnetic order in a metal."], "caution": "The crystal's structure or ground state is in some doubt; see the notes after the results.", "values": {"unscreened_plasma_energy_of_free_electrons_eV": 4.42, "polarisation_of_plasmon_and_onset": "in the direction in which the crystal conducts best", "lowest_plasmon_eV": 11.57, "interband_onset_eV": null, "reflectance_percent": {"450 nm": 38, "550 nm": 39, "633 nm": 52, "650 nm": 54}, "permittivity_at_633_nm": {"ε1": -4.1, "ε2": 8.1}, "interband_ε2": {"0.5 eV": 27, "0.75 eV": 41, "1 eV": 38, "1.25 eV": 22, "1.5 eV": 14, "2 eV": 7.6, "3 eV": 7.0, "5 eV": 6.7}, "plasmonic_quality_−ε1/ε2_at_633_nm": 0.51, "colour_CIELAB": {"L*": 70, "a*": 9, "b*": 5, "C*": 10}, "sunlight_absorbed_by_an_opaque_piece_percent": 42, "daylight_through_a_10_nm_film_percent": 49, "width_of_hyperbolic_range_eV": null, "absorption_of_a_small_sphere_in_water_um2_per_um3": {"400 to 700 nm": 28, "700 to 1350 nm": 6.9}, "mean_interband_ε2_from_800_to_2500_nm": 30}, "structure": {"cell": {"a": 3.658}, "sites": [["Gd", "1a", 0, 0, 0], ["Ag", "1b", 0.5, 0.5, 0.5]], "relaxed_in": "r²SCAN", "starting_structure": "a measured one from the Crystallography Open Database"}, "ground_state": {"method": "r²SCAN", "program": "dft", "energy_above_hull_meV_per_atom": 0, "magnetic_order": "antiferromagnetic"}, "notes_on_the_results": {"notes": ["The free electrons' plasma energy is 4.42 eV (5.0 along a, 4.1 along c and 4.1 along b). The plasmon is given for light polarised in the direction in which the crystal conducts best. That polarisation's ε₁ first rises through zero at 2.22 eV, but with an ε₂ of 6.8 that is too damped to count as a plasmon. The lowest zero that is sharp, or has little loss, is the plasmon at 11.57 eV.", "Up to 8 eV, the mean ε₂ of the transitions between bands has local peaks of 44 at 0.8 eV and 7.1 at 4.7 eV. For light polarised in the direction in which the crystal conducts best, the ε₂ of the transitions between bands is already over 1 at 0.3 eV, the lowest energy that is looked at, so no onset is given. A clear window, in which it stays under 1 just above the plasmon, is looked for only where the plasmon lies under 5 eV.", "At 633 nm, depending on the polarisation, the reflectance runs from 48 to 54%, a contrast of 6 points.", "Between 0.5 and 5 eV, a small sphere of it in water absorbs with its most prominent peak at 4.20 eV, where its cross-section for each volume is 50 μm² per μm³ and ε is 0.54 + 5.8i for the polarisation that absorbs most. The sphere's plasmon needs ε₁ near −3.5 and a small ε₂.", "From 5.87 eV to 6.27 eV, ε₁ is negative for one polarisation and positive for another, and that is the widest of several such stretches. But to count as hyperbolic it has to be larger in size than ε₂ in both, and no such range is 0.05 eV wide. Within that stretch it comes nearest at 6.15 eV, where ε is −0.60 + 7.5i along a and 0.57 + 6.5i along b.", "r²SCAN puts the filled d bands of Ag too high, so any transitions from them begin too low, in a true metal by some tenths of an eV. These are the figures of the magnetic order that is given, and can change much with that order. The plasma energy and colour can be far off if the moments are false. Its magnetic order, with its orbitals, has less symmetry than the structure, and so adds to any difference between polarisations. Domains, or warmth, would average that part out. r²SCAN misplaces the f levels of Gd, so the transitions from or to them are unreliable.", "The order of its spins splits polarisations that the structure makes alike, so its contrast between polarisations and any hyperbolic range may owe something to that order, and aren't given as values.", "The remaining notes are on the crystal's structure and ground state.", "In its magnetic order, a distortion strains the crystal by up to 1.1%, which is averaged out in the structure that is given."]}, "run_times": {"this_property": ["r²SCAN single point with independent-particle optics (4 atoms, 2,106 k-points, 52 empty bands, spin-polarised): 18 min on 4 vCPUs (AMD EPYC)."]}}